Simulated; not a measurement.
{"formula": "LaMg3Bi3", "space_group": "R-3", "property": "point defect", "of": {"defect": "Ni on Mg's site"}, "method": {"name": "HSE06 supercell at one k-point, with the atoms held where r²SCAN+rVV10 left them after a search in PBEsol, and corrected for its size", "program": "VASP 6.6.1, with our DFT code for the band gap and the permittivities, our DFT code for the step to the valence-band top, and pydefect 0.10.1 for the correction", "known_error": "Twelve levels of V to Ni in five semiconductors, none an oxide or halide, lay 0.2 eV too near the valence band on average and up to 0.75. Any check of this hybrid's levels against measurement, here or in the notes, used r²SCAN's step from the supercell's highest filled level to the valence-band top. None was repeated with the hybrid's own step, which is used here. That step is calculated in our DFT code, and is taken to be the same in VASP."}, "notes": ["Charges from +4 to −2 were calculated, in a supercell of 56 atoms whose images lie 12.2 Å apart. There, at one mean-value k-point, away from Γ, VASP relaxed 33 defect structures with PBEsol, and then, with r²SCAN+rVV10, the best at each charge that the defect held. A relaxation stops, often at its first step in the second functional, once it is predicted to gain under 4 meV more in the first or 8 meV in the second, and that gain is counted. One that runs out of steps may have up to 50 meV left. The size correction (after Kumagai and Oba) uses a static permittivity of 18 to 24 by axis.", "An electron that might trap itself beside it wasn't sought. Only the nearest neighbours are listed, so longer bonds may be left out.", "The remaining notes are on the crystal's structure and ground state.", "Without spin–orbit coupling, the gap in r²SCAN+rVV10 of a compound of Pb, Bi or Po can be far wider than the real one, as it is in PbTe and Bi₂Te₃.", "With spin–orbit coupling a gap in r²SCAN+rVV10 is usually too narrow, so it needn't be nearer the real one than the gap without."], "caution": "Some of these results are doubtful; see the notes after them.", "values": {"host_band_gap_eV": 1.04, "stable_charges": [0, -1], "transition_levels": [{"charges": "0/-1", "above_valence_band_eV": 0.1, "below_conduction_band_eV": 0.95}]}, "structure": {"cell": {"a": 8.25, "c": 22.95}, "sites": [["La", "6c", 0, 0, 0.1663], ["Mg", "18f", 0.0022, 0.3343, 0.6235], ["Bi", "18f", 0.0014, 0.3319, 0.42]], "relaxed_in": "r²SCAN+rVV10", "starting_structure": "a guess, made by putting other elements into another crystal's structure, and relaxing or resizing it with learned potentials"}, "ground_state": {"method": "r²SCAN+rVV10", "program": "our DFT code", "energy_above_hull_meV_per_atom": 0, "magnetic_order": "none"}, "notes_on_the_results": {"notes": ["VASP then ran HSE06 on four of the defect's structures and on the perfect cell, with the atoms held. Those are the states that were stable in r²SCAN or might become so, with any other spin that lay lowest in PBEsol but that neither of the two could hold, and the hybrid hasn't tested any other charge. The valence-band top is the perfect cell's highest level, moved by HSE06's own step from its k-point to the true top, and the gap of 1.0 eV is HSE06's by our DFT code. These values leave out spin–orbit coupling, which narrows the ground state's gap by 0.48 eV. The step from the perfect cell's highest filled level to the valence-band top is 0.21 eV, by two HSE06 runs in our DFT code on r²SCAN+rVV10's structures: the perfect supercell at its one k-point, and the crystal's own cell on a k-mesh. Having only one k-point shifts that level, usually downwards through the exact exchange, and counting the step from it cancels that error.", "As the Fermi level rises through the gap, the defect's charge goes from 0 to −1. (0/−1) lies 0.10 eV above the valence-band top and 0.95 eV below the conduction-band bottom. No positive state was found to be stable in the gap (though the crossing (+1/0) lies only 0.16 eV inside the valence band).", "Counting from the valence-band top, the study from r²SCAN+rVV10's energies, in the same gap, has (0/−1) at 0.35 eV; (−1/−2) at 0.94 eV.", "At a charge of 0, with two unpaired electrons and 68% of the atoms' spin on one Ni, it has 4 Bi at 2.77 to 2.83 Å and 3 Mg at 3.05 to 3.22 Å, where Mg had 4 Bi at 2.91 to 2.98 Å and 3 Mg at 3.38 to 3.41 Å, and lies 0.3 Å off the site. At a charge of −1, with one unpaired electron and 97% of the atoms' spin on one Ni, it has 4 Bi at 2.80 to 2.84 Å and 3 Mg at 3.05 to 3.12 Å, where Mg had 4 Bi at 2.91 to 2.98 Å and 3 Mg at 3.38 to 3.41 Å, and lies 0.3 Å off the site.", "Where Ni has a partly filled d or f shell, its levels are less sure, since its structures and spins come from semilocal functionals, and a hybrid too can misplace such a shell. Much of the conduction-band bottom lies on La, whose 4f levels r²SCAN+rVV10 misplaces, so the defect's levels are less sure than usual."]}, "run_times": {"this_property": ["Our DFT code, r²SCAN single point, 2 runs (14 atoms): 7 s (25 k-points) and 18 s (98 k-points) on 4 vCPUs (AMD EPYC).", "Our DFT code, r²SCAN single point with band energies, 2 runs (14 atoms, 25 k-points): 8 s (bands at 32 k-points) and 15 s (bands at 44 k-points) on 16 vCPUs (AMD EPYC).", "Our DFT code, r²SCAN single point with band energies (14 atoms, 25 k-points, bands at 15 k-points): 11 s on 4 vCPUs (AMD EPYC).", "Our DFT code, HSE06 single point with band energies (14 atoms, 50 k-points, bands at 1 k-point): 2.5 min on 16 vCPUs (AMD EPYC).", "Our DFT code, r²SCAN single point with band energies (14 atoms, 50 k-points, bands at 4 k-points): 26 s on 4 vCPUs (Intel Xeon).", "Our DFT code, r²SCAN DFPT Γ-point phonons, permittivity and Born charges with their ground state (14 atoms, 4×4×4 k-mesh, 6×6×6 k-mesh for the density and further k-points of its own for the field's response): 3.4 min on 16 vCPUs (AMD EPYC).", "pydefect, finite-size charge corrections, 38 runs: 2 to 5 s each on 4 vCPUs, summing to 90 s.", "Our DFT code, HSE06 single point of the perfect supercell for the step to the valence-band top (56 atoms, 1 k-point): 94 s on 16 vCPUs (Intel Xeon).", "Our DFT code, HSE06 single point with band edges for the step to the valence-band top (14 atoms, 64 k-points): 80 s on 16 vCPUs (Intel Xeon).", "Its runs, timed or not, include those on the perfect crystal, and the semilocal search for the defect's structures."]}}